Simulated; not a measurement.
{"formula": "Na2MnVSe4", "space_group": "P2/m", "property": "band gap", "method": {"name": "HSE06, without phonons or spin–orbit coupling", "program": "dft", "known_error": "In our tests HSE06 and r²SCAN disagreed on which magnets are half-metals, as on Co₂MnSi and Co₂FeSi, and we have no test of one spin's gap against measurement."}, "notes": ["HSE06 exaggerates a metal's splitting of the spins, and can make a half-metal of one that really has no such gap, or no moments.", "The calculation keeps the crystal's symmetry, so it could miss a gap that needs orbitals or charges to order, or atoms to pair.", "The remaining notes are on the crystal's structure and ground state.", "Without a U, r²SCAN can turn an insulating sulfide or selenide with moments into a metal, as r²SCAN did GaV₄S₈ in our tests, though most such metals had no gap in HSE06 either.", "r²SCAN can give a metal moments that are too large, or that the real one lacks, and can choose the wrong order."], "values": {"band_gap_eV": 0.0, "gap_of_one_spin_eV": 2.35}, "structure": {"cell": {"a": 6.582, "b": 3.802, "c": 7.128, "beta": 108.28}, "sites": [["Na", "1a", 0, 0, 0], ["Na", "1e", 0.5, 0.5, 0], ["Mn", "1f", 0, 0.5, 0.5], ["V", "1g", 0.5, 0, 0.5], ["Se", "2m", 0.2361, 0, 0.7034], ["Se", "2n", 0.2703, 0.5, 0.2924]], "relaxed_in": "r²SCAN", "starting_structure": "a calculated one from the Alexandria database"}, "ground_state": {"method": "r²SCAN", "program": "dft", "energy_above_hull_meV_per_atom": 0, "band_gap_eV": 0.0, "magnetic_order": "ferromagnetic"}, "notes_on_the_results": {"notes": ["It is a half-metal in HSE06: the minority spin has a gap of 2.35 eV, with the Fermi level about 0.5 eV above the gap's lower edge.", "In r²SCAN it is a half-metal too."]}, "run_times": {"this_property": ["HSE06 single point with band energies, 2 runs (8 atoms, 96 k-points, bands at 12 k-points, spin-polarised): 2.3 to 2.7 min each on 16 vCPUs (Intel Xeon).", "PBEsol+U single point, 6 runs (8 atoms, 16 k-points, spin-polarised): 7 to 14 s each on 4 vCPUs (Intel Xeon), summing to 55 s.", "PBEsol+U search for the lowest filling of the orbitals (8 atoms, 16 k-points, spin-polarised, light settings): 2.0 min on 4 vCPUs (Intel Xeon).", "Together these used 91 vCPU-minutes."]}}